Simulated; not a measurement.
{"formula": "MgMn3Br8", "space_group": "R-3m", "property": "electric field gradients and quadrupole couplings", "method": {"name": "r²SCAN+U+rVV10 (U = 1.7 eV on Mn)", "program": "dft", "known_error": "In our tests on 74 crystals, none a known magnet or with a U, 83 quadrupole couplings lay typically 10% from the measured ones, but small ones can be far off, and in four salts with nearly degenerate d orbitals Fe's Mössbauer splittings were mostly 1.6 to 3 times too large."}, "notes": ["The gradients are for atoms at rest. Vzz is the tensor's principal value of largest size. A coupling is the size of eQVzz/h, for the isotope's tabulated quadrupole moment Q (Stone, IAEA, INDC(NDS)-0833, 2021). A site's number counts its element's sites in the structure's order.", "The gradients are those of the magnetic state, whose order, uneven filling of the orbitals or slight distortion can give a site a gradient or an asymmetry that the structure's symmetry forbids. Where it makes a site's atoms differ, the largest is given. An NQR line leaves out the hyperfine field of that order, which would split it.", "The remaining notes are on the crystal's structure and ground state.", "In our tests on five chlorides and bromides, the gap in r²SCAN with a U was up to 1.5 eV too narrow.", "r²SCAN+U+rVV10 can choose the wrong magnetic order, or give one to a crystal that really has none."], "structure": {"cell": {"a": 7.707, "c": 18.805}, "sites": [["Mg", "3a", 0, 0, 0], ["Mn", "9e", 0.5, 0, 0], ["Br", "6c", 0, 0, 0.2526], ["Br", "18h", 0.1655, 0.8345, 0.0803]], "relaxed_in": "r²SCAN+U+rVV10 (U = 1.7 eV on Mn)", "starting_structure": "a calculated one from the Alexandria database"}, "values": {"sites": {"Mg": {"Vzz_1e21_V_per_m2": 0.091, "asymmetry": 0.0, "isotope": "25Mg", "quadrupole_coupling_size_MHz": 0.439, "highest_NQR_line_MHz": 0.132}, "Mn": {"Vzz_1e21_V_per_m2": 0.37, "asymmetry": 0.25, "isotope": "55Mn", "quadrupole_coupling_size_MHz": 2.92, "highest_NQR_line_MHz": 0.864}, "Br1": {"Vzz_1e21_V_per_m2": -3.03, "asymmetry": 0.0, "Vzz_axis": "along c", "isotope": "79Br", "quadrupole_coupling_size_MHz": 22.6, "highest_NQR_line_MHz": 11.3}, "Br2": {"Vzz_1e21_V_per_m2": -3.63, "asymmetry": 0.25, "Vzz_axis": "at 41° to its shortest bond (to Mg)", "isotope": "79Br", "quadrupole_coupling_size_MHz": 27.1, "highest_NQR_line_MHz": 13.7}}}, "ground_state": {"method": "r²SCAN+U+rVV10", "program": "dft", "energy_above_hull_meV_per_atom": 0, "magnetic_order": "antiferromagnetic"}, "notes_on_the_results": {"notes": ["By Löwdin's projections, Br1's p orbital along the axis of Vzz holds 1.88 electrons, and the two across it 1.85 each on average; Br2's p orbital along the axis of Vzz holds 1.89 electrons, and the two across it 1.86 each on average. These counts move charge from anions to cations, so they compare only between sites with like neighbours, and to about 0.03 electron. In our tests an imbalance of under 0.2 electron followed the gradient poorly."]}, "run_times": {"this_property": ["r²SCAN+U+rVV10 single point with electric field gradients (24 atoms, 64 k-points, spin-polarised): 46 s on 16 vCPUs (Intel Xeon).", "r²SCAN+U+rVV10 single point (24 atoms, 64 k-points, spin-polarised): 47 s on 16 vCPUs (Intel Xeon).", "Together these used 25 vCPU-minutes."]}}